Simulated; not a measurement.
{"material": "amorphous Zr₀.₉Ti₀.₁O₂ on GaN", "family": "amorphous insulators on GaN and silicon carbide", "design": {"channel": "GaN", "host": "Zr", "guest": "Ti", "share": 0.1, "nitrogen": 0}, "what": "one cell of amorphous Zr₀.₉Ti₀.₁O₂", "formula": "Ti3Zr30O66", "method": "Quenched from the melt with the learned potential PET-MAD, which also gave the vibrations, and relaxed with its cell in r²SCAN (our DFT code). The gap with vibrations is from one snapshot, so its difference from the gap at rest is noisy. A gap is at Γ. It passes over one filled level for every 20 anions, and up to as many empty ones that are spread over fewer than ten atoms. The optical permittivity is from r²SCAN in VASP.", "check_against_measurements": {"summary": "Barriers for holes were compared with 18 photoemission values from three groups, mostly of simple oxides on GaN. A change of insulator within one group's values was 0.63 eV off, against 1.03 eV for predicting no change, but among the metal oxides alone it was hardly better than predicting no change. Barriers for electrons failed the same check (1.6 eV off, no better than no change), and oxynitrides, the interface's own dipole and the other properties are unchecked.", "properties": {"barrier for holes": {"bar": "missed, with an error in a change of 0.63 eV, where 0.5 was allowed and predicting no change gives 1.03", "least_change_taken_as_resolved": "0.65 eV"}}, "failed": {"barrier for electrons": "an error in a change of 1.63 eV, against a bar of 0.50 and 1.60 for predicting no change"}}, "known_limit": "Against 12 measured cases on GaN and SiC, ten of this method's conduction edges were within about 0.8 eV, as often high as low. MgO's was about 3 eV too low, and that of an oxide of Al and Ti 1.5 eV too high. So a change in the barrier for electrons between insulators was no better than predicting none.", "caveats": ["By our own rule, a cell is partly crystallised if its cations' strongest Bragg peak is over half a perfect crystal's. Glassy ones have 0.15 to 0.4 of it, and some lie between.", "The hybrid's gaps of these glasses can miss those of real films by about 2 eV either way. Silica's is 9.9 eV against a measured 8.9 (Afanas'ev and Stesmans, 2000), and MgO's barriers on GaN are 2.3 eV for holes and 0.1 for electrons, against a measured 1.2 and 2.8 (Supardan and colleagues, 2019)."], "quench_ps": 13.8, "partly_crystallised": false, "density_g_cm3": 5.086, "optical_permittivity_zz": 4.576, "gap_ev": {"r2scan": 4.008, "hse06": 5.218, "dielectric_dependent_pbe0": 5.678, "dielectric_dependent_pbe0_with_vibrations": 5.537}, "cations": {"Ti": {"anions_around": 6.0, "median_bond_angstrom": 1.928}, "Zr": {"anions_around": 6.5, "median_bond_angstrom": 2.13}}, "largest_force_left_ev_angstrom": 0.026, "structure_from_learned_potential": {"lattice_angstrom": [[10.867, 0.0, 0.0], [0.0, 10.867, 0.0], [0.0, 0.0, 10.867]], "sites_fractional": [["Ti", 0.538, 0.8831, 0.8479], ["O", 0.4531, 0.0194, 0.4403], ["O", 0.2179, 0.0514, 0.1254], ["O", 0.8992, 0.1229, 0.5108], ["Zr", 0.1985, 0.5069, 0.5989], ["Zr", 0.7593, 0.0723, 0.3876], ["Zr", 0.1149, 0.218, 0.044], ["Zr", 0.5065, 0.5865, 0.8368], ["O", 0.9474, 0.3434, 0.1989], ["O", 0.8407, 0.7294, 0.4832], ["O", 0.9272, 0.2541, 0.9716], ["Zr", 0.9711, 0.4066, 0.8376], ["O", 0.1735, 0.0471, 0.4194], ["O", 0.1768, 0.5096, 0.3056], ["O", 0.8963, 0.9474, 0.3459], ["Zr", 0.5352, 0.868, 0.3598], ["Zr", 0.0076, 0.4418, 0.3668], ["O", 0.798, 0.1154, 0.7613], ["Zr", 0.4384, 0.3455, 0.672], ["O", 0.572, 0.4343, 0.5621], ["O", 0.613, 0.6397, 0.6985], ["O", 0.117, 0.0782, 0.6409], ["O", 0.7426, 0.0813, 0.0382], ["O", 0.885, 0.5485, 0.9626], ["O", 0.7213, 0.3263, 0.047], ["Zr", 0.9802, 0.0584, 0.775], ["O", 0.6483, 0.9849, 0.2574], ["O", 0.8319, 0.3842, 0.4671], ["Zr", 0.2331, 0.7284, 0.8598], ["Zr", 0.7037, 0.7698, 0.6072], ["Ti", 0.4579, 0.5823, 0.5168], ["O", 0.2439, 0.3463, 0.694], ["O", 0.3083, 0.6519, 0.4721], ["O", 0.3517, 0.8589, 0.2986], ["Zr", 0.5721, 0.2417, 0.1476], ["Zr", 0.8737, 0.7421, 0.9186], ["O", 0.3408, 0.4175, 0.4945], ["Zr", 0.6886, 0.898, 0.0937], ["O", 0.0692, 0.7387, 0.9487], ["O", 0.3144, 0.5747, 0.9213], ["Zr", 0.211, 0.2085, 0.5492], ["O", 0.6981, 0.817, 0.9198], ["O", 0.0971, 0.7988, 0.2026], ["O", 0.9181, 0.5812, 0.2582], ["O", 0.5569, 0.7262, 0.4828], ["Zr", 0.6935, 0.224, 0.8782], ["Zr", 0.8349, 0.4705, 0.1227], ["O", 0.235, 0.3283, 0.1454], ["O", 0.0707, 0.799, 0.4396], ["O", 0.8507, 0.7993, 0.1207], ["O", 0.9704, 0.8999, 0.6549], ["O", 0.9829, 0.2592, 0.7177], ["Zr", 0.9324, 0.7663, 0.3027], ["O", 0.4462, 0.0161, 0.8025], ["O", 0.4399, 0.1079, 0.1665], ["Zr", 0.3143, 0.054, 0.2983], ["Zr", 0.3373, 0.3928, 0.2984], ["O", 0.2533, 0.8926, 0.9524], ["O", 0.0368, 0.5263, 0.7188], ["O", 0.6875, 0.484, 0.2362], ["O", 0.7417, 0.2135, 0.2579], ["O", 0.5951, 0.5891, 0.9979], ["O", 0.2899, 0.2164, 0.9405], ["O", 0.1237, 0.3869, 0.9455], ["O", 0.5997, 0.7612, 0.2095], ["O", 0.4685, 0.4006, 0.8513], ["Zr", 0.3744, 0.0585, 0.9877], ["O", 0.6693, 0.9402, 0.4902], ["Zr", 0.2352, 0.7033, 0.3025], ["Ti", 0.8538, 0.1869, 0.1142], ["O", 0.8478, 0.7105, 0.7357], ["Zr", 0.6465, 0.3845, 0.4003], ["O", 0.2832, 0.2285, 0.3632], ["Zr", 0.0851, 0.9202, 0.0378], ["O", 0.0993, 0.08, 0.915], ["O", 0.4971, 0.5208, 0.355], ["O", 0.9361, 0.9221, 0.9118], ["Zr", 0.5447, 0.0683, 0.6097], ["O", 0.6276, 0.9148, 0.7036], ["O", 0.1001, 0.3476, 0.496], ["Zr", 0.3181, 0.3953, 0.9822], ["O", 0.7816, 0.3676, 0.7813], ["O", 0.3532, 0.6271, 0.1871], ["O", 0.5167, 0.927, 0.0148], ["O", 0.4564, 0.4017, 0.1241], ["O", 0.6672, 0.1916, 0.5075], ["O", 0.5859, 0.2215, 0.7212], ["O", 0.4271, 0.7604, 0.8264], ["Zr", 0.9943, 0.7068, 0.6143], ["O", 0.174, 0.7086, 0.6871], ["O", 0.3888, 0.1769, 0.6032], ["Zr", 0.5342, 0.5902, 0.1697], ["O", 0.3841, 0.5465, 0.6753], ["O", 0.045, 0.5746, 0.4929], ["Zr", 0.8206, 0.2663, 0.6212], ["O", 0.5326, 0.1862, 0.9707], ["O", 0.5144, 0.2856, 0.3222], ["Zr", 0.0255, 0.9775, 0.4932], ["O", 0.9852, 0.0897, 0.1375]]}, "structure_after_r2scan": {"lattice_angstrom": [[10.906, -0.002, -0.274], [-0.002, 10.991, 0.16], [-0.274, 0.16, 10.73]], "sites_fractional": [["Ti", 0.5387, 0.8796, 0.8476], ["O", 0.4548, 0.0182, 0.4392], ["O", 0.2187, 0.0414, 0.1219], ["O", 0.8946, 0.1129, 0.5247], ["Zr", 0.2004, 0.5075, 0.5959], ["Zr", 0.7552, 0.0677, 0.3918], ["Zr", 0.1144, 0.2135, 0.0385], ["Zr", 0.5173, 0.5795, 0.8411], ["O", 0.9209, 0.3655, 0.2021], ["O", 0.8386, 0.7305, 0.4842], ["O", 0.9263, 0.2608, 0.977], ["Zr", 0.9646, 0.4116, 0.8358], ["O", 0.1776, 0.0481, 0.4241], ["O", 0.1727, 0.5091, 0.2955], ["O", 0.8929, 0.9507, 0.3437], ["Zr", 0.5332, 0.8656, 0.3548], ["Zr", 0.9994, 0.4508, 0.3621], ["O", 0.7994, 0.1122, 0.7683], ["Zr", 0.4433, 0.3431, 0.6717], ["O", 0.5737, 0.433, 0.5626], ["O", 0.623, 0.6371, 0.711], ["O", 0.1181, 0.0845, 0.6424], ["O", 0.7591, 0.0836, 0.0467], ["O", 0.8857, 0.5522, 0.958], ["O", 0.7156, 0.3299, 0.0464], ["Zr", 0.9786, 0.0549, 0.7678], ["O", 0.6416, 0.9858, 0.2552], ["O", 0.8292, 0.3807, 0.4691], ["Zr", 0.2415, 0.7215, 0.8608], ["Zr", 0.7038, 0.7672, 0.6084], ["Ti", 0.4561, 0.5776, 0.5134], ["O", 0.2522, 0.3486, 0.6979], ["O", 0.3042, 0.6472, 0.4703], ["O", 0.3486, 0.8602, 0.2995], ["Zr", 0.5665, 0.2454, 0.1483], ["Zr", 0.8746, 0.7444, 0.9212], ["O", 0.339, 0.4164, 0.4941], ["Zr", 0.6963, 0.9079, 0.0959], ["O", 0.0792, 0.7336, 0.9453], ["O", 0.325, 0.5671, 0.919], ["Zr", 0.21, 0.2127, 0.548], ["O", 0.7013, 0.8221, 0.9215], ["O", 0.0938, 0.7989, 0.2017], ["O", 0.9023, 0.5906, 0.2564], ["O", 0.5543, 0.7199, 0.4818], ["Zr", 0.6984, 0.2185, 0.8847], ["Zr", 0.8058, 0.489, 0.114], ["O", 0.237, 0.3237, 0.1362], ["O", 0.0686, 0.8051, 0.4449], ["O", 0.8499, 0.8, 0.1224], ["O", 0.985, 0.8961, 0.6575], ["O", 0.9807, 0.261, 0.7211], ["Zr", 0.9303, 0.7682, 0.307], ["O", 0.4468, 0.0127, 0.7975], ["O", 0.4359, 0.1107, 0.1671], ["Zr", 0.312, 0.0569, 0.3009], ["Zr", 0.3306, 0.391, 0.2927], ["O", 0.2607, 0.8903, 0.9438], ["O", 0.0296, 0.5265, 0.7097], ["O", 0.6754, 0.4833, 0.2436], ["O", 0.7339, 0.2142, 0.2632], ["O", 0.6181, 0.5813, 0.0102], ["O", 0.2908, 0.2078, 0.9348], ["O", 0.125, 0.3823, 0.9335], ["O", 0.5991, 0.7598, 0.212], ["O", 0.4784, 0.3962, 0.8533], ["Zr", 0.3789, 0.0547, 0.9859], ["O", 0.671, 0.932, 0.4885], ["Zr", 0.2344, 0.7012, 0.2953], ["Ti", 0.8602, 0.2065, 0.1285], ["O", 0.8524, 0.7184, 0.7358], ["Zr", 0.6425, 0.3801, 0.4023], ["O", 0.2769, 0.2297, 0.3616], ["Zr", 0.101, 0.9088, 0.03], ["O", 0.0922, 0.0771, 0.9171], ["O", 0.4851, 0.5192, 0.3497], ["O", 0.9427, 0.9167, 0.9115], ["Zr", 0.5409, 0.067, 0.6114], ["O", 0.6205, 0.9076, 0.7003], ["O", 0.0996, 0.355, 0.4951], ["Zr", 0.3172, 0.3861, 0.9682], ["O", 0.7789, 0.3631, 0.7801], ["O", 0.3483, 0.642, 0.1754], ["O", 0.5226, 0.9261, 0.0151], ["O", 0.4514, 0.4066, 0.1183], ["O", 0.6644, 0.1867, 0.5084], ["O", 0.5872, 0.2163, 0.7234], ["O", 0.4342, 0.7517, 0.8338], ["Zr", 0.9966, 0.706, 0.614], ["O", 0.1819, 0.6958, 0.6865], ["O", 0.3885, 0.1782, 0.6005], ["Zr", 0.5269, 0.5943, 0.1709], ["O", 0.3943, 0.5439, 0.6739], ["O", 0.0465, 0.5835, 0.4821], ["Zr", 0.8173, 0.263, 0.6243], ["O", 0.538, 0.1783, 0.9728], ["O", 0.5072, 0.2854, 0.3219], ["Zr", 0.0299, 0.98, 0.4935], ["O", 0.001, 0.1343, 0.1723]]}, "run_times": ["r²SCAN and HSE06 on the channel's crystal in our DFT code (4 atoms): 11 s on 16 vCPUs (Intel Xeon).", "melt, quench and vibrations of the glass with PET-MAD, 6 runs (99 atoms): 1,673 to 2,534 s each on 4 vCPUs (AMD EPYC, Intel Xeon).", "r²SCAN relaxation of the glass in our DFT code, 6 runs (99 atoms): 88 to 442 s each on 16 vCPUs (AMD EPYC, Intel Xeon).", "levels of the glass in our DFT code, once with HSE06 and twice with dielectric-dependent PBE0, 6 runs (99 atoms): 208 to 513 s each on 16 vCPUs (AMD EPYC, Intel Xeon).", "melt and quench of the insulator on the channel with PET-MAD, 10 runs (282 atoms): 1,177 to 1,842 s each on 16 vCPUs (AMD EPYC).", "r²SCAN relaxation of the stack in our DFT code, 10 runs (372 atoms): 334 to 825 s each on 16 vCPUs (AMD EPYC, Intel Xeon)."]}